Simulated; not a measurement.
{"formula": "Pd2CuAu4", "space_group": "C2/m", "property": "relaxed structure and formation energy", "method": {"name": "r²SCAN", "program": "dft", "known_error": "On alloys and other crystals with few anions or none in our tests, it missed measured formation enthalpies by 0.05 eV per atom and volumes by 1.5% on average. Its competing phases and elements may have used any of our builds. Put on one zero, their energies agreed within 0.13 meV per atom in nine of ten, but about one magnetic run in fifty ended in another state."}, "notes": ["A learned potential took the relaxation's first steps, and DFT finished it. No distortion of lower symmetry was looked for, except any that an order of spins or orbitals brings, so the crystal may be unstable against one.", "The values with spin–orbit coupling rest on a further run, with no atom moved. All the others leave it out.", "The hull is built from a list of measured and predicted phases of these elements, in the same method. Most of those were relaxed by a learned potential and then loosely by DFT, which in a few left the potential's cell as it was.", "In our tests the cohesive energies of 22 transition metals missed by 0.4 eV per atom on average, and a compound carries its elements' errors in proportion.", "The states at the Fermi level are averaged over about 0.1 eV.", "A label such as Au1 counts that element's sites, in the structure's order.", "The formation energy is relative to fcc Pd (ferromagnetic in r²SCAN, unlike the real metal; the moments lower that metal by about 10 meV per Pd atom), fcc Cu and fcc Au.", "Our list of phases has no other structure of this formula, so none was compared."], "structure": {"cell": {"a": 8.838, "b": 4.012, "c": 6.373, "beta": 99.15}, "sites": [["Pd", "4i", 0.4293, 0, 0.2812], ["Cu", "2a", 0, 0, 0], ["Au", "4i", 0.14, 0, 0.4218], ["Au", "4i", 0.2883, 0, 0.863]], "relaxed_in": "r²SCAN", "before_relaxation": {"source": "a calculated one from the Alexandria database", "space_group": "C2/m", "cell": {"a": 8.915, "b": 4.073, "c": 6.453, "beta": 99.02}, "sites": [["Pd", "4i", 0.4295, 0, 0.2812], ["Cu", "2a", 0, 0, 0], ["Au", "4i", 0.1401, 0, 0.4224], ["Au", "4i", 0.2878, 0, 0.8629]]}}, "values": {"formation_energy_eV_per_atom": -0.102, "energy_above_hull_meV_per_atom": 12, "cohesive_energy_eV_per_atom": 3.79, "band_gap_eV": 0.0, "states_at_fermi_level_per_eV_per_atom": 0.27, "unenhanced_sommerfeld_coefficient_mJ_per_K2_per_mol_of_atoms": 0.65, "density_g_per_cm3": 15.84, "volume_Å3_per_atom": 15.94, "magnetic_order": "none", "formation_energy_with_spin_orbit_eV_per_atom": -0.111, "band_gap_with_spin_orbit_eV": 0.0, "states_at_fermi_level_with_spin_orbit_per_eV_per_atom": 0.28, "dimensions_of_bonding": 3, "is_polar": false, "nearest_neighbours_Å": {"Pd–Au": 2.76, "Cu–Au": 2.77}, "neighbours": {"Pd": "9 Au at 2.76 to 2.89 Å, 2 Cu at 2.83 Å and 1 Pd at 2.87 Å [cuboctahedron]", "Cu": "8 Au (2 at 2.77, 4 at 2.79 and 2 at 2.82 Å) and 4 Pd at 2.83 Å [cuboctahedron]", "Au1": "1 Cu at 2.77 Å, 5 Pd (2 at 2.79, 1 at 2.84 and 2 at 2.89 Å) and 6 Au at 2.81 to 2.91 Å [cuboctahedron]", "Au2": "4 Pd (1 at 2.76, 1 at 2.79 and 2 at 2.83 Å), 3 Cu (2 at 2.79 and 1 at 2.82 Å) and 5 Au (2 at 2.81, 2 at 2.84 and 1 at 2.91 Å) [cuboctahedron]"}, "lowest_mixture_of_other_formulas": [{"formula": "Pd3Au8", "space_group": "C2/m", "share_of_atoms": 0.629, "formation_energy_eV_per_atom": -0.099, "structure_is_from": "Alexandria"}, {"formula": "PdCu2Au", "space_group": "I4/mmm", "share_of_atoms": 0.2, "formation_energy_eV_per_atom": -0.14, "structure_is_from": "OQMD"}, {"formula": "Pd3Cu2Au3", "space_group": "Immm", "share_of_atoms": 0.171, "formation_energy_eV_per_atom": -0.138, "structure_is_from": "OQMD"}], "energy_above_that_mixture_meV_per_atom": 12}, "notes_on_the_results": {"notes": ["The relaxed crystal is itself among the listed phases, one from Alexandria.", "No lower state came from starting with parallel spins."]}, "run_times": {"relaxation_and_ground_state": ["The learned potential PET-MAD, first guess at the structure, which DFT may not use (7 atoms): 17 s on 4 vCPUs (AMD EPYC).", "r²SCAN single point, 5 runs (7 atoms): from 10 s (300 k-points, light settings) to 24 s (784 k-points) on 4 vCPUs (AMD EPYC), summing to 84 s.", "r²SCAN relaxation (7 atoms, 360 k-points, 6 steps): 11 s on 16 vCPUs (AMD EPYC).", "r²SCAN single point with band energies (7 atoms, 400 k-points, bands at 546 k-points): 12 s on 16 vCPUs (AMD EPYC).", "r²SCAN single point with density of states (7 atoms, 192 k-points, 1,536-point k-mesh for the density of states): 10 s on 16 vCPUs (AMD EPYC).", "r²SCAN+SOC single point with density of states (7 atoms, 192 k-points, 1,536-point k-mesh for the density of states): 39 s on 16 vCPUs (AMD EPYC).", "Together these used 26 vCPU-minutes."]}}